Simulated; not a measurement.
{"formula": "Ca2IrO4", "space_group": "Pbca", "property": "orbital make-up of the electronic states", "method": {"name": "r²SCAN, with Löwdin's projections of the states", "program": "our DFT code", "known_error": "In our tests on 61 crystals, our DFT code and VASP agreed within 0.05 eV on a centre and 1 point on a share nine times in ten, but another choice of orbitals often changes a share by 10 to 60% of itself, and typically moves a centre by 0.1 eV, or by 0.3 for an early metal's d and 0.7 for a metal's p."}, "notes": ["Our DFT code projects the states on free atoms' orbitals, made orthogonal by Löwdin's method, and our own script averages over energy, so counts and shares are approximate.", "A shell's centre is the mean energy of the middle 80% of its filled states, over all its element's atoms, and its marks are the means around their 10% and 90% points. Its count includes its share of the bonds, so a formally empty shell has one too.", "What a shell has below the lowest energy that is counted, as in the 2s bands of N, O and F, is left out, so its count can be short.", "Energies are from the valence-band top, and states are counted down to −12 eV. A shell may have gaps between its marks, so its centre is a mean and needn't be a level. Weight in a distant band can pull a mark far out, and the centre too.", "The shares of the highest filled and the lowest empty state are means over any states that are degenerate with them. Those within 0.3 eV can differ, since a flatter band nearby can outweigh that state.", "The rest of the states lies in shells that aren't named, such as most elements' outer s, or in no orbital, as between the atoms. Most metals' empty p shells aren't projected on, so their neighbours' counts and shares take in part of that weight.", "The empty d shell of Ca is projected on for the shares, and not for the counts.", "The d shell of Ca is wide enough to take in part of the neighbours' states, so its weight in the filled states can be too high.", "These states are calculated without spin–orbit coupling, which would split Ir 5d, and could mix or swap the make-up of the band edges.", "The remaining notes are on the crystal's structure and ground state.", "With spin–orbit coupling a gap in r²SCAN is usually too narrow, so it needn't be nearer the real one than the gap without.", "r²SCAN can choose the wrong magnetic order, or give one to a crystal that really has none."], "caution": "The crystal's structure or ground state is in some doubt; see the notes after the results.", "structure": {"cell": {"a": 5.211, "b": 5.573, "c": 12.148}, "sites": [["Ca", "8c", 0.0046, 0.0602, 0.3475], ["Ir", "4a", 0, 0, 0], ["O", "8c", 0.0561, 0.0211, 0.8338], ["O", "8c", 0.1811, 0.1923, 0.5272]], "relaxed_in": "r²SCAN", "starting_structure": "a calculated one from the Alexandria database"}, "values": {"filled_shells": {"Ir 5d": {"electrons_per_atom": 6.7, "centre_eV": -3.51, "lower_mark_eV": -7.0, "upper_mark_eV": -0.3}, "O 2p": {"electrons_per_atom": 5.1, "centre_eV": -3.8, "lower_mark_eV": -6.5, "upper_mark_eV": -1.5}}, "shares_within_0.3_eV_of_the_valence_band_top_percent": {"Ir 5d": 58, "O 2p": 36, "Ca 3d": 3, "the rest": 3}, "shares_within_0.3_eV_of_the_conduction_band_bottom_percent": {"Ir 5d": 58, "O 2p": 36, "Ca 3d": 3, "the rest": 3}, "shares_of_the_highest_filled_state_percent": {"Ir 5d": 60, "O 2p": 35, "Ca 3d": 2, "the rest": 3}, "shares_of_the_lowest_empty_state_percent": {"Ir 5d": 59, "O 2p": 35, "Ca 3d": 4, "the rest": 2}}, "ground_state": {"method": "r²SCAN", "program": "our DFT code", "energy_above_hull_meV_per_atom": 51, "magnetic_order": "antiferromagnetic"}, "notes_on_the_results": {"notes": ["The remaining notes are on the crystal's structure and ground state.", "Another structure of this formula, one from OQMD in space group Cmmm, lies 14 meV per atom below the crystal.", "Another structure of this formula, one from the Materials Project in space group P-62m, lies 7 meV per atom below the crystal.", "Without a U, the gap in r²SCAN of a compound with moments on an open d shell can be several times too narrow.", "The moments vanish in a run with spin–orbit coupling, so the magnetic order that is given may exist only without it."]}, "run_times": {"this_property": ["Our DFT code, r²SCAN single point with density of states, 2 runs (56 atoms, 54 k-points, 300-point k-mesh for the density of states, spin-polarised): 11 to 13 min each on 16 vCPUs (AMD EPYC).", "Of these, the runs added for the analysis of the shells (methods run: r²SCAN) used 3.6 vCPU-hours.", "Of these, the runs added for the analysis of the band edges (methods run: r²SCAN) used 2.9 vCPU-hours.", "A calculation may also rest on runs that weren't added for it."]}}